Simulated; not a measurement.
{"material": "amorphous In₀.₈Y₀.₂O₁.₅ on GaN", "family": "amorphous insulators on GaN and silicon carbide", "design": {"channel": "GaN", "host": "In", "guest": "Y", "share": 0.2, "nitrogen": 0}, "what": "one periodic stack of amorphous In₀.₈Y₀.₂O₁.₅ and GaN(0001), with two interfaces", "formula": "Ga120In40Y10H18N120O84", "method": "Quenched from the melt with the learned potential PET-MAD, and partly relaxed in r²SCAN with the channel's inner planes held. The barriers use this stack's line-up, HSE06 edges for the channel, and dielectric-dependent PBE0 edges for the vibrating glass. The channel is two mirrored halves, whose backs are capped with hydrogen and face each other across a gap.", "check_against_measurements": {"summary": "Barriers for holes were compared with 18 photoemission values from three groups, mostly of simple oxides on GaN. A change of insulator within one group's values was 0.63 eV off, against 1.03 eV for predicting no change, but among the metal oxides alone it was hardly better than predicting no change. Barriers for electrons failed the same check (1.6 eV off, no better than no change), and oxynitrides, the interface's own dipole and the other properties are unchecked.", "properties": {"barrier for holes": {"bar": "missed, with an error in a change of 0.63 eV, where 0.5 was allowed and predicting no change gives 1.03", "least_change_taken_as_resolved": "0.65 eV"}}, "failed": {"barrier for electrons": "an error in a change of 1.63 eV, against a bar of 0.50 and 1.60 for predicting no change"}}, "known_limit": "Against 12 measured cases on GaN and SiC, ten of this method's conduction edges were within about 0.8 eV, as often high as low. MgO's was about 3 eV too low, and that of an oxide of Al and Ti 1.5 eV too high. So a change in the barrier for electrons between insulators was no better than predicting none.", "caveats": ["By our own rule, a cell is partly crystallised if its cations' strongest Bragg peak is over half a perfect crystal's. Glassy ones have 0.15 to 0.4 of it, and some lie between.", "The hybrid's gaps of these glasses can miss those of real films by about 2 eV either way. Silica's is 9.9 eV against a measured 8.9 (Afanas'ev and Stesmans, 2000), and MgO's barriers on GaN are 2.3 eV for holes and 0.1 for electrons, against a measured 1.2 and 2.8 (Supardan and colleagues, 2019)."], "quench_ps": 13.8, "partly_crystallised": false, "strongest_bragg_peak_of_the_cations": 0.269, "barriers_ev": {"electrons": -1.487, "holes": 1.411}, "r2scan_gap_at_one_k_point_ev": 0.886, "largest_force_left_ev_angstrom": 0.046, "structure_from_learned_potential": {"lattice_angstrom": [[9.567, 5.524, 0.0], [-9.567, 5.524, 0.0], [0.0, 0.0, 49.791]], "sites_fractional": [["Ga", 0.0032, 0.5024, 0.5619], ["Ga", 0.1688, 0.8371, 0.5636], ["Ga", 0.0018, 0.9998, 0.5646], ["Ga", 0.1602, 0.3275, 0.5641], ["Ga", 0.3364, 0.6673, 0.5637], ["Ga", 0.3363, 0.1711, 0.5649], ["Ga", 0.5019, 0.5017, 0.5638], ["Ga", 0.6699, 0.8368, 0.5653], ["Ga", 0.501, 0.0006, 0.5652], ["Ga", 0.667, 0.3348, 0.5625], ["Ga", 0.835, 0.6681, 0.5656], ["Ga", 0.8334, 0.1685, 0.5629], ["N", 0.1709, 0.6705, 0.5507], ["N", 0.3356, 0.0033, 0.5512], ["N", 0.1681, 0.165, 0.5509], ["N", 0.3325, 0.4978, 0.5513], ["N", 0.5027, 0.8345, 0.5513], ["N", 0.5014, 0.3364, 0.5505], ["N", 0.6685, 0.6691, 0.5517], ["N", 0.8349, 0.0016, 0.5511], ["N", 0.6651, 0.1665, 0.5506], ["N", 0.8349, 0.503, 0.5506], ["N", 0.0003, 0.8323, 0.551], ["N", 0.9988, 0.3341, 0.5497], ["Ga", 0.1677, 0.6677, 0.5115], ["Ga", 0.334, 0.0008, 0.5121], ["Ga", 0.1669, 0.1661, 0.5119], ["Ga", 0.333, 0.4994, 0.512], ["Ga", 0.5008, 0.8338, 0.5121], ["Ga", 0.4996, 0.3335, 0.5115], ["Ga", 0.6672, 0.6673, 0.5122], ["Ga", 0.8336, 0.9998, 0.5119], ["Ga", 0.6661, 0.1661, 0.5116], ["Ga", 0.8335, 0.501, 0.5116], ["Ga", 0.9998, 0.8331, 0.5119], ["Ga", 1.0, 0.3331, 0.5111], ["N", 0.0, 0.5, 0.4985], ["N", 0.1667, 0.8333, 0.4985], ["N", 0.0, 0.0, 0.4985], ["N", 0.1667, 0.3333, 0.4985], ["N", 0.3333, 0.6667, 0.4985], ["N", 0.3333, 0.1667, 0.4985], ["N", 0.5, 0.5, 0.4985], ["N", 0.6667, 0.8333, 0.4985], ["N", 0.5, 0.0, 0.4985], ["N", 0.6667, 0.3333, 0.4985], ["N", 0.8333, 0.6667, 0.4985], ["N", 0.8333, 0.1667, 0.4985], ["Ga", 0.0, 0.5, 0.4592], ["Ga", 0.1667, 0.8333, 0.4592], ["Ga", 0.0, 0.0, 0.4592], ["Ga", 0.1667, 0.3333, 0.4592], ["Ga", 0.3333, 0.6667, 0.4592], ["Ga", 0.3333, 0.1667, 0.4592], ["Ga", 0.5, 0.5, 0.4592], ["Ga", 0.6667, 0.8333, 0.4592], ["Ga", 0.5, 0.0, 0.4592], ["Ga", 0.6667, 0.3333, 0.4592], ["Ga", 0.8333, 0.6667, 0.4592], ["Ga", 0.8333, 0.1667, 0.4592], ["N", 0.1667, 0.6667, 0.4463], ["N", 0.3333, 1.0, 0.4463], ["N", 0.1667, 0.1667, 0.4463], ["N", 0.3333, 0.5, 0.4463], ["N", 0.5, 0.8333, 0.4463], ["N", 0.5, 0.3333, 0.4463], ["N", 0.6667, 0.6667, 0.4463], ["N", 0.8333, 1.0, 0.4463], ["N", 0.6667, 0.1667, 0.4463], ["N", 0.8333, 0.5, 0.4463], ["N", 0.0, 0.8333, 0.4463], ["N", 1.0, 0.3333, 0.4463], ["Ga", 0.1667, 0.6667, 0.407], ["Ga", 0.3333, 1.0, 0.407], ["Ga", 0.1667, 0.1667, 0.407], ["Ga", 0.3333, 0.5, 0.407], ["Ga", 0.5, 0.8333, 0.407], ["Ga", 0.5, 0.3333, 0.407], ["Ga", 0.6667, 0.6667, 0.407], ["Ga", 0.8333, 1.0, 0.407], ["Ga", 0.6667, 0.1667, 0.407], ["Ga", 0.8333, 0.5, 0.407], ["Ga", 0.0, 0.8333, 0.407], ["Ga", 1.0, 0.3333, 0.407], ["N", 0.0, 0.5, 0.3942], ["N", 0.1667, 0.8333, 0.3942], ["N", 0.0, 0.0, 0.3942], ["N", 0.1667, 0.3333, 0.3942], ["N", 0.3333, 0.6667, 0.3942], ["N", 0.3333, 0.1667, 0.3942], ["N", 0.5, 0.5, 0.3942], ["N", 0.6667, 0.8333, 0.3942], ["N", 0.5, 0.0, 0.3942], ["N", 0.6667, 0.3333, 0.3942], ["N", 0.8333, 0.6667, 0.3942], ["N", 0.8333, 0.1667, 0.3942], ["Ga", 0.0, 0.5, 0.3549], ["Ga", 0.1667, 0.8333, 0.3549], ["Ga", 0.0, 0.0, 0.3549], ["Ga", 0.1667, 0.3333, 0.3549], ["Ga", 0.3333, 0.6667, 0.3549], ["Ga", 0.3333, 0.1667, 0.3549], ["Ga", 0.5, 0.5, 0.3549], ["Ga", 0.6667, 0.8333, 0.3549], ["Ga", 0.5, 0.0, 0.3549], ["Ga", 0.6667, 0.3333, 0.3549], ["Ga", 0.8333, 0.6667, 0.3549], ["Ga", 0.8333, 0.1667, 0.3549], ["N", 0.1667, 0.6667, 0.342], ["N", 0.3333, 1.0, 0.342], ["N", 0.1667, 0.1667, 0.342], ["N", 0.3333, 0.5, 0.342], ["N", 0.5, 0.8333, 0.342], ["N", 0.5, 0.3333, 0.342], ["N", 0.6667, 0.6667, 0.342], ["N", 0.8333, 1.0, 0.342], ["N", 0.6667, 0.1667, 0.342], ["N", 0.8333, 0.5, 0.342], ["N", 0.0, 0.8333, 0.342], ["N", 1.0, 0.3333, 0.342], ["H", 0.3333, 1.0, 0.3215], ["H", 0.1667, 0.1667, 0.3215], ["H", 0.3333, 0.5, 0.3215], ["H", 0.5, 0.8333, 0.3215], ["H", 0.6667, 0.6667, 0.3215], ["H", 0.6667, 0.1667, 0.3215], ["H", 0.8333, 0.5, 0.3215], ["H", 0.0, 0.8333, 0.3215], ["H", 1.0, 0.3333, 0.3215], ["Ga", 0.999, 0.5007, 0.9978], ["Ga", 0.1672, 0.8338, 0.9995], ["Ga", 0.004, 0.0006, 0.0005], ["Ga", 0.1669, 0.3333, 0.9986], ["Ga", 0.3327, 0.6657, 0.0012], ["Ga", 0.3324, 0.1663, 0.0025], ["Ga", 0.502, 0.4973, 0.9986], ["Ga", 0.6649, 0.8318, 0.9999], ["Ga", 0.5018, 0.9997, 0.0016], ["Ga", 0.67, 0.3354, 0.0007], ["Ga", 0.8351, 0.668, 0.9982], ["Ga", 0.8335, 0.1668, 0.9993], ["N", 0.1651, 0.6654, 0.0124], ["N", 0.3334, 0.9976, 0.0135], ["N", 0.1657, 0.1687, 0.0134], ["N", 0.3339, 0.4986, 0.0124], ["N", 0.4997, 0.832, 0.0134], ["N", 0.5023, 0.333, 0.0135], ["N", 0.6679, 0.6666, 0.0121], ["N", 0.8341, 0.9991, 0.0123], ["N", 0.6689, 0.1675, 0.0133], ["N", 0.8356, 0.5024, 0.0125], ["N", 0.0007, 0.8332, 0.0128], ["N", 0.0009, 0.3351, 0.0119], ["Ga", 0.1658, 0.6662, 0.0517], ["Ga", 0.333, 0.999, 0.0524], ["Ga", 0.1661, 0.1673, 0.0523], ["Ga", 0.3335, 0.4991, 0.0516], ["Ga", 0.5002, 0.833, 0.0524], ["Ga", 0.5009, 0.334, 0.0522], ["Ga", 0.6671, 0.6664, 0.0514], ["Ga", 0.8335, 0.0, 0.0516], ["Ga", 0.6675, 0.1672, 0.0522], ["Ga", 0.8343, 0.5009, 0.0516], ["Ga", 0.9999, 0.8329, 0.0518], ["Ga", 0.0005, 0.3341, 0.0512], ["N", 0.0, 0.5, 0.065], ["N", 0.1667, 0.8333, 0.065], ["N", 0.0, 0.0, 0.065], ["N", 0.1667, 0.3333, 0.065], ["N", 0.3333, 0.6667, 0.065], ["N", 0.3333, 0.1667, 0.065], ["N", 0.5, 0.5, 0.065], ["N", 0.6667, 0.8333, 0.065], ["N", 0.5, 0.0, 0.065], ["N", 0.6667, 0.3333, 0.065], ["N", 0.8333, 0.6667, 0.065], ["N", 0.8333, 0.1667, 0.065], ["Ga", 0.0, 0.5, 0.1043], ["Ga", 0.1667, 0.8333, 0.1043], ["Ga", 0.0, 0.0, 0.1043], ["Ga", 0.1667, 0.3333, 0.1043], ["Ga", 0.3333, 0.6667, 0.1043], ["Ga", 0.3333, 0.1667, 0.1043], ["Ga", 0.5, 0.5, 0.1043], ["Ga", 0.6667, 0.8333, 0.1043], ["Ga", 0.5, 0.0, 0.1043], ["Ga", 0.6667, 0.3333, 0.1043], ["Ga", 0.8333, 0.6667, 0.1043], ["Ga", 0.8333, 0.1667, 0.1043], ["N", 0.1667, 0.6667, 0.1172], ["N", 0.3333, 1.0, 0.1172], ["N", 0.1667, 0.1667, 0.1172], ["N", 0.3333, 0.5, 0.1172], ["N", 0.5, 0.8333, 0.1172], ["N", 0.5, 0.3333, 0.1172], ["N", 0.6667, 0.6667, 0.1172], ["N", 0.8333, 1.0, 0.1172], ["N", 0.6667, 0.1667, 0.1172], ["N", 0.8333, 0.5, 0.1172], ["N", 0.0, 0.8333, 0.1172], ["N", 1.0, 0.3333, 0.1172], ["Ga", 0.1667, 0.6667, 0.1565], ["Ga", 0.3333, 1.0, 0.1565], ["Ga", 0.1667, 0.1667, 0.1565], ["Ga", 0.3333, 0.5, 0.1565], ["Ga", 0.5, 0.8333, 0.1565], ["Ga", 0.5, 0.3333, 0.1565], ["Ga", 0.6667, 0.6667, 0.1565], ["Ga", 0.8333, 1.0, 0.1565], ["Ga", 0.6667, 0.1667, 0.1565], ["Ga", 0.8333, 0.5, 0.1565], ["Ga", 0.0, 0.8333, 0.1565], ["Ga", 1.0, 0.3333, 0.1565], ["N", 0.0, 0.5, 0.1693], ["N", 0.1667, 0.8333, 0.1693], ["N", 0.0, 0.0, 0.1693], ["N", 0.1667, 0.3333, 0.1693], ["N", 0.3333, 0.6667, 0.1693], ["N", 0.3333, 0.1667, 0.1693], ["N", 0.5, 0.5, 0.1693], ["N", 0.6667, 0.8333, 0.1693], ["N", 0.5, 0.0, 0.1693], ["N", 0.6667, 0.3333, 0.1693], ["N", 0.8333, 0.6667, 0.1693], ["N", 0.8333, 0.1667, 0.1693], ["Ga", 0.0, 0.5, 0.2086], ["Ga", 0.1667, 0.8333, 0.2086], ["Ga", 0.0, 0.0, 0.2086], ["Ga", 0.1667, 0.3333, 0.2086], ["Ga", 0.3333, 0.6667, 0.2086], ["Ga", 0.3333, 0.1667, 0.2086], ["Ga", 0.5, 0.5, 0.2086], ["Ga", 0.6667, 0.8333, 0.2086], ["Ga", 0.5, 0.0, 0.2086], ["Ga", 0.6667, 0.3333, 0.2086], ["Ga", 0.8333, 0.6667, 0.2086], ["Ga", 0.8333, 0.1667, 0.2086], ["N", 0.1667, 0.6667, 0.2215], ["N", 0.3333, 1.0, 0.2215], ["N", 0.1667, 0.1667, 0.2215], ["N", 0.3333, 0.5, 0.2215], ["N", 0.5, 0.8333, 0.2215], ["N", 0.5, 0.3333, 0.2215], ["N", 0.6667, 0.6667, 0.2215], ["N", 0.8333, 1.0, 0.2215], ["N", 0.6667, 0.1667, 0.2215], ["N", 0.8333, 0.5, 0.2215], ["N", 0.0, 0.8333, 0.2215], ["N", 1.0, 0.3333, 0.2215], ["H", 0.3333, 1.0, 0.242], ["H", 0.1667, 0.1667, 0.242], ["H", 0.3333, 0.5, 0.242], ["H", 0.5, 0.8333, 0.242], ["H", 0.6667, 0.6667, 0.242], ["H", 0.6667, 0.1667, 0.242], ["H", 0.8333, 0.5, 0.242], ["H", 0.0, 0.8333, 0.242], ["H", 1.0, 0.3333, 0.242], ["O", 0.1597, 0.8266, 0.9626], ["O", 0.647, 0.7889, 0.7792], ["O", 0.7451, 0.8927, 0.7245], ["O", 0.8367, 0.3407, 0.6589], ["O", 0.3083, 0.373, 0.9077], ["O", 0.0735, 0.1292, 0.8552], ["In", 0.0008, 0.833, 0.6256], ["O", 0.6757, 0.3348, 0.9634], ["O", 0.0156, 0.0026, 0.9628], ["O", 0.8325, 0.673, 0.6028], ["In", 0.4102, 0.1476, 0.7802], ["O", 0.3124, 0.5156, 0.7578], ["O", 0.4723, 0.8701, 0.7572], ["O", 0.6754, 0.3461, 0.5996], ["In", 0.1714, 0.6788, 0.9384], ["In", 0.3585, 0.511, 0.9423], ["In", 0.1968, 0.7228, 0.6794], ["O", 0.2416, 0.9102, 0.6968], ["In", 0.0055, 0.8322, 0.9382], ["O", 0.3352, 0.6583, 0.6012], ["O", 0.8457, 0.1664, 0.9625], ["O", 0.3237, 0.1541, 0.9662], ["In", 0.0736, 0.8662, 0.7212], ["O", 0.1687, 0.8384, 0.6013], ["O", 0.8372, 0.8377, 0.9159], ["In", 0.3782, 0.5804, 0.6809], ["O", 0.9955, 0.5002, 0.9602], ["In", 0.2227, 0.3496, 0.7852], ["O", 0.4843, 0.5456, 0.866], ["O", 0.29, 0.9755, 0.8082], ["O", 0.0248, 0.0241, 0.7058], ["O", 0.5004, 0.4834, 0.9625], ["In", 0.1275, 0.5364, 0.7364], ["O", 0.5031, 0.6714, 0.6474], ["O", 0.5083, 0.1989, 0.6555], ["O", 0.4987, 0.8859, 0.8259], ["O", 0.0873, 0.3491, 0.8132], ["Y", 0.7446, 0.2873, 0.7367], ["O", 0.8484, 0.3588, 0.9059], ["O", 0.3347, 0.6705, 0.9635], ["O", 0.6565, 0.845, 0.9626], ["In", 0.2088, 0.0858, 0.8313], ["In", 0.9912, 0.4675, 0.8054], ["O", 0.6742, 0.8422, 0.6029], ["O", 0.7879, 0.1444, 0.8382], ["In", 0.4986, 0.1695, 0.9485], ["O", 0.031, 0.1989, 0.6595], ["O", 0.3722, 0.7313, 0.7062], ["In", 0.8538, 0.5463, 0.6775], ["Y", 0.6174, 0.981, 0.7872], ["In", 0.826, 0.8597, 0.6897], ["O", 0.1831, 0.5215, 0.9168], ["O", 0.5822, 0.1002, 0.7137], ["O", 0.7519, 0.8736, 0.8685], ["O", 0.6685, 0.5092, 0.6534], ["In", 0.2984, 0.3567, 0.7278], ["In", 0.839, 0.9915, 0.9445], ["O", 0.0079, 0.9883, 0.809], ["O", 0.5866, 0.09, 0.8796], ["O", 0.3615, 0.1861, 0.6016], ["O", 0.6842, 0.013, 0.6519], ["Y", 0.2074, 0.1795, 0.9338], ["In", 0.5253, 0.3462, 0.6244], ["In", 0.4598, 0.3567, 0.8832], ["In", 0.7739, 0.2789, 0.8684], ["In", 0.8403, 0.3467, 0.6174], ["In", 0.6722, 0.6724, 0.6262], ["O", 0.3258, 0.2522, 0.8011], ["O", 0.2845, 0.0101, 0.7515], ["In", 0.1685, 0.6648, 0.621], ["O", 0.1384, 0.3098, 0.6], ["O", 0.504, 0.5021, 0.602], ["O", 0.1715, 0.3345, 0.9609], ["O", 0.9891, 0.9845, 0.6009], ["O", 0.371, 0.1759, 0.8597], ["In", 0.9634, 0.9947, 0.8857], ["O", 0.1922, 0.433, 0.7061], ["O", 0.8457, 0.6682, 0.9614], ["O", 0.3629, 0.3596, 0.6558], ["O", 0.2249, 0.6285, 0.859], ["O", 0.4881, 0.988, 0.6018], ["In", 0.0198, 0.3596, 0.6792], ["In", 0.6336, 0.9596, 0.8577], ["In", 0.4922, 0.8423, 0.9403], ["O", 0.1728, 0.848, 0.8601], ["O", 0.0254, 0.6767, 0.6499], ["O", 0.3436, 0.8532, 0.9167], ["In", 0.9304, 0.1045, 0.734], ["O", 0.1305, 0.2189, 0.7523], ["In", 0.6519, 0.1497, 0.6746], ["O", 0.8911, 0.721, 0.7005], ["O", 0.1695, 0.7387, 0.7418], ["O", 0.0085, 0.5067, 0.5991], ["O", 0.0029, 0.665, 0.9122], ["In", 0.1544, 0.8313, 0.7771], ["O", 0.6625, 0.5013, 0.8995], ["O", 0.6084, 0.1816, 0.7743], ["O", 0.952, 0.4288, 0.7641], ["O", 0.3371, 0.2264, 0.7048], ["O", 0.4201, 0.1966, 0.914], ["O", 0.1271, 0.6793, 0.8052], ["Y", 0.5282, 0.7225, 0.7408], ["Y", 0.9905, 0.3305, 0.9337], ["In", 0.9547, 0.1358, 0.8212], ["O", 0.027, 0.5427, 0.6988], ["In", 0.3186, 0.5525, 0.8839], ["O", 0.1573, 0.9977, 0.6486], ["In", 0.2873, 0.8018, 0.8316], ["O", 0.7002, 0.3935, 0.7047], ["O", 0.333, 0.8261, 0.6466], ["In", 0.0467, 0.632, 0.8727], ["Y", 0.2983, 0.4568, 0.6231], ["O", 0.489, 0.6877, 0.9137], ["O", 0.8855, 0.2402, 0.7138], ["Y", 0.3348, 0.0046, 0.8889], ["O", 0.9799, 0.1387, 0.9158], ["In", 0.6561, 0.6866, 0.8923], ["In", 0.3889, 0.9293, 0.7255], ["Y", 0.8853, 0.059, 0.6275], ["In", 0.1834, 0.1526, 0.6739], ["O", 0.5141, 0.0078, 0.9643], ["In", 0.5196, 0.8529, 0.6271], ["O", 0.4907, 0.5326, 0.7102], ["O", 0.1316, 0.9879, 0.9082], ["Y", 0.3434, 0.0204, 0.6287], ["O", 0.9081, 0.4642, 0.8462], ["O", 0.8489, 0.0777, 0.7771], ["O", 0.9792, 0.823, 0.7597], ["O", 0.1944, 0.5315, 0.6543], ["In", 0.5224, 0.3745, 0.6852], ["O", 0.8265, 0.1729, 0.5999], ["In", 0.858, 0.8836, 0.7789], ["Y", 0.7924, 0.4958, 0.9328], ["O", 0.8351, 0.8475, 0.6489]]}, "structure_after_r2scan": {"lattice_angstrom": [[9.567, 5.524, 0.0], [-9.567, 5.524, 0.0], [0.0, 0.0, 49.791]], "sites_fractional": [["Ga", 0.0016, 0.5019, 0.5615], ["Ga", 0.1666, 0.8371, 0.5632], ["Ga", 0.9999, 0.9994, 0.5645], ["Ga", 0.159, 0.3273, 0.5639], ["Ga", 0.3347, 0.6673, 0.5633], ["Ga", 0.3349, 0.1708, 0.5643], ["Ga", 0.5005, 0.5013, 0.5634], ["Ga", 0.6682, 0.8366, 0.5649], ["Ga", 0.499, 0.0004, 0.5649], ["Ga", 0.6665, 0.3344, 0.5621], ["Ga", 0.8332, 0.6681, 0.5653], ["Ga", 0.8322, 0.1677, 0.5625], ["N", 0.1692, 0.6705, 0.5507], ["N", 0.3339, 0.003, 0.5511], ["N", 0.1664, 0.1647, 0.5509], ["N", 0.3314, 0.4979, 0.5513], ["N", 0.5013, 0.8346, 0.5512], ["N", 0.5007, 0.3362, 0.5505], ["N", 0.667, 0.669, 0.5516], ["N", 0.8335, 0.001, 0.551], ["N", 0.664, 0.166, 0.5505], ["N", 0.8338, 0.5032, 0.5506], ["N", 0.9984, 0.8323, 0.5509], ["N", 0.9977, 0.3338, 0.5496], ["Ga", 0.1675, 0.6677, 0.5113], ["Ga", 0.3338, 0.0008, 0.5119], ["Ga", 0.1666, 0.1661, 0.5118], ["Ga", 0.3329, 0.4994, 0.5118], ["Ga", 0.5007, 0.834, 0.5119], ["Ga", 0.4996, 0.3335, 0.5113], ["Ga", 0.6671, 0.6674, 0.512], ["Ga", 0.8334, 0.9998, 0.5118], ["Ga", 0.6659, 0.166, 0.5114], ["Ga", 0.8333, 0.5012, 0.5114], ["Ga", 0.9995, 0.8331, 0.5118], ["Ga", 0.9999, 0.3331, 0.511], ["N", 0.0, 0.5, 0.4985], ["N", 0.1667, 0.8333, 0.4985], ["N", 0.0, 0.0, 0.4985], ["N", 0.1667, 0.3333, 0.4985], ["N", 0.3333, 0.6667, 0.4985], ["N", 0.3333, 0.1667, 0.4985], ["N", 0.5, 0.5, 0.4985], ["N", 0.6667, 0.8333, 0.4985], ["N", 0.5, 0.0, 0.4985], ["N", 0.6667, 0.3333, 0.4985], ["N", 0.8333, 0.6667, 0.4985], ["N", 0.8333, 0.1667, 0.4985], ["Ga", 0.0, 0.5, 0.4592], ["Ga", 0.1667, 0.8333, 0.4592], ["Ga", 0.0, 0.0, 0.4592], ["Ga", 0.1667, 0.3333, 0.4592], ["Ga", 0.3333, 0.6667, 0.4592], ["Ga", 0.3333, 0.1667, 0.4592], ["Ga", 0.5, 0.5, 0.4592], ["Ga", 0.6667, 0.8333, 0.4592], ["Ga", 0.5, 0.0, 0.4592], ["Ga", 0.6667, 0.3333, 0.4592], ["Ga", 0.8333, 0.6667, 0.4592], ["Ga", 0.8333, 0.1667, 0.4592], ["N", 0.1667, 0.6667, 0.4463], ["N", 0.3333, 1.0, 0.4463], ["N", 0.1667, 0.1667, 0.4463], ["N", 0.3333, 0.5, 0.4463], ["N", 0.5, 0.8333, 0.4463], ["N", 0.5, 0.3333, 0.4463], ["N", 0.6667, 0.6667, 0.4463], ["N", 0.8333, 1.0, 0.4463], ["N", 0.6667, 0.1667, 0.4463], ["N", 0.8333, 0.5, 0.4463], ["N", 0.0, 0.8333, 0.4463], ["N", 1.0, 0.3333, 0.4463], ["Ga", 0.1667, 0.6667, 0.407], ["Ga", 0.3333, 1.0, 0.407], ["Ga", 0.1667, 0.1667, 0.407], ["Ga", 0.3333, 0.5, 0.407], ["Ga", 0.5, 0.8333, 0.407], ["Ga", 0.5, 0.3333, 0.407], ["Ga", 0.6667, 0.6667, 0.407], ["Ga", 0.8333, 1.0, 0.407], ["Ga", 0.6667, 0.1667, 0.407], ["Ga", 0.8333, 0.5, 0.407], ["Ga", 0.0, 0.8333, 0.407], ["Ga", 1.0, 0.3333, 0.407], ["N", 0.0, 0.5, 0.3942], ["N", 0.1667, 0.8333, 0.3942], ["N", 0.0, 0.0, 0.3942], ["N", 0.1667, 0.3333, 0.3942], ["N", 0.3333, 0.6667, 0.3942], ["N", 0.3333, 0.1667, 0.3942], ["N", 0.5, 0.5, 0.3942], ["N", 0.6667, 0.8333, 0.3942], ["N", 0.5, 0.0, 0.3942], ["N", 0.6667, 0.3333, 0.3942], ["N", 0.8333, 0.6667, 0.3942], ["N", 0.8333, 0.1667, 0.3942], ["Ga", 0.0, 0.5, 0.3549], ["Ga", 0.1667, 0.8333, 0.3549], ["Ga", 0.0, 0.0, 0.3549], ["Ga", 0.1667, 0.3333, 0.3549], ["Ga", 0.3333, 0.6667, 0.3549], ["Ga", 0.3333, 0.1667, 0.3549], ["Ga", 0.5, 0.5, 0.3549], ["Ga", 0.6667, 0.8333, 0.3549], ["Ga", 0.5, 0.0, 0.3549], ["Ga", 0.6667, 0.3333, 0.3549], ["Ga", 0.8333, 0.6667, 0.3549], ["Ga", 0.8333, 0.1667, 0.3549], ["N", 0.1667, 0.6667, 0.342], ["N", 0.3333, 1.0, 0.342], ["N", 0.1667, 0.1667, 0.342], ["N", 0.3333, 0.5, 0.342], ["N", 0.5, 0.8333, 0.342], ["N", 0.5, 0.3333, 0.342], ["N", 0.6667, 0.6667, 0.342], ["N", 0.8333, 1.0, 0.342], ["N", 0.6667, 0.1667, 0.342], ["N", 0.8333, 0.5, 0.342], ["N", 0.0, 0.8333, 0.342], ["N", 1.0, 0.3333, 0.342], ["H", 0.3333, 1.0, 0.3215], ["H", 0.1667, 0.1667, 0.3215], ["H", 0.3333, 0.5, 0.3215], ["H", 0.5, 0.8333, 0.3215], ["H", 0.6667, 0.6667, 0.3215], ["H", 0.6667, 0.1667, 0.3215], ["H", 0.8333, 0.5, 0.3215], ["H", 0.0, 0.8333, 0.3215], ["H", 1.0, 0.3333, 0.3215], ["Ga", 0.9983, 0.4995, 0.9981], ["Ga", 0.1669, 0.8331, 0.9994], ["Ga", 0.0035, 0.9995, 0.0005], ["Ga", 0.1664, 0.332, 0.9987], ["Ga", 0.3323, 0.6646, 0.0013], ["Ga", 0.3319, 0.1658, 0.0024], ["Ga", 0.5027, 0.4971, 0.9986], ["Ga", 0.6644, 0.831, 0.0], ["Ga", 0.5013, 0.9988, 0.0014], ["Ga", 0.6696, 0.3344, 0.0007], ["Ga", 0.8346, 0.667, 0.9985], ["Ga", 0.8332, 0.1661, 0.9994], ["N", 0.165, 0.6648, 0.0123], ["N", 0.3333, 0.9972, 0.0134], ["N", 0.1652, 0.1677, 0.0133], ["N", 0.3339, 0.4976, 0.0122], ["N", 0.4994, 0.8314, 0.0132], ["N", 0.5021, 0.3324, 0.0134], ["N", 0.668, 0.6663, 0.012], ["N", 0.8338, 0.9983, 0.0122], ["N", 0.6684, 0.1665, 0.0131], ["N", 0.8351, 0.5014, 0.0125], ["N", 0.0006, 0.8324, 0.0127], ["N", 0.0008, 0.3342, 0.0119], ["Ga", 0.1657, 0.6662, 0.0518], ["Ga", 0.333, 0.999, 0.0524], ["Ga", 0.166, 0.1672, 0.0524], ["Ga", 0.3335, 0.499, 0.0517], ["Ga", 0.5001, 0.8331, 0.0525], ["Ga", 0.5008, 0.334, 0.0523], ["Ga", 0.6671, 0.6664, 0.0515], ["Ga", 0.8334, 0.9999, 0.0518], ["Ga", 0.6673, 0.1671, 0.0522], ["Ga", 0.8341, 0.5007, 0.0517], ["Ga", 0.9998, 0.8328, 0.0519], ["Ga", 0.0005, 0.334, 0.0514], ["N", 0.0, 0.5, 0.065], ["N", 0.1667, 0.8333, 0.065], ["N", 0.0, 0.0, 0.065], ["N", 0.1667, 0.3333, 0.065], ["N", 0.3333, 0.6667, 0.065], ["N", 0.3333, 0.1667, 0.065], ["N", 0.5, 0.5, 0.065], ["N", 0.6667, 0.8333, 0.065], ["N", 0.5, 0.0, 0.065], ["N", 0.6667, 0.3333, 0.065], ["N", 0.8333, 0.6667, 0.065], ["N", 0.8333, 0.1667, 0.065], ["Ga", 0.0, 0.5, 0.1043], ["Ga", 0.1667, 0.8333, 0.1043], ["Ga", 0.0, 0.0, 0.1043], ["Ga", 0.1667, 0.3333, 0.1043], ["Ga", 0.3333, 0.6667, 0.1043], ["Ga", 0.3333, 0.1667, 0.1043], ["Ga", 0.5, 0.5, 0.1043], ["Ga", 0.6667, 0.8333, 0.1043], ["Ga", 0.5, 0.0, 0.1043], ["Ga", 0.6667, 0.3333, 0.1043], ["Ga", 0.8333, 0.6667, 0.1043], ["Ga", 0.8333, 0.1667, 0.1043], ["N", 0.1667, 0.6667, 0.1172], ["N", 0.3333, 1.0, 0.1172], ["N", 0.1667, 0.1667, 0.1172], ["N", 0.3333, 0.5, 0.1172], ["N", 0.5, 0.8333, 0.1172], ["N", 0.5, 0.3333, 0.1172], ["N", 0.6667, 0.6667, 0.1172], ["N", 0.8333, 1.0, 0.1172], ["N", 0.6667, 0.1667, 0.1172], ["N", 0.8333, 0.5, 0.1172], ["N", 0.0, 0.8333, 0.1172], ["N", 1.0, 0.3333, 0.1172], ["Ga", 0.1667, 0.6667, 0.1565], ["Ga", 0.3333, 1.0, 0.1565], ["Ga", 0.1667, 0.1667, 0.1565], ["Ga", 0.3333, 0.5, 0.1565], ["Ga", 0.5, 0.8333, 0.1565], ["Ga", 0.5, 0.3333, 0.1565], ["Ga", 0.6667, 0.6667, 0.1565], ["Ga", 0.8333, 1.0, 0.1565], ["Ga", 0.6667, 0.1667, 0.1565], ["Ga", 0.8333, 0.5, 0.1565], ["Ga", 0.0, 0.8333, 0.1565], ["Ga", 1.0, 0.3333, 0.1565], ["N", 0.0, 0.5, 0.1693], ["N", 0.1667, 0.8333, 0.1693], ["N", 0.0, 0.0, 0.1693], ["N", 0.1667, 0.3333, 0.1693], ["N", 0.3333, 0.6667, 0.1693], ["N", 0.3333, 0.1667, 0.1693], ["N", 0.5, 0.5, 0.1693], ["N", 0.6667, 0.8333, 0.1693], ["N", 0.5, 0.0, 0.1693], ["N", 0.6667, 0.3333, 0.1693], ["N", 0.8333, 0.6667, 0.1693], ["N", 0.8333, 0.1667, 0.1693], ["Ga", 0.0, 0.5, 0.2086], ["Ga", 0.1667, 0.8333, 0.2086], ["Ga", 0.0, 0.0, 0.2086], ["Ga", 0.1667, 0.3333, 0.2086], ["Ga", 0.3333, 0.6667, 0.2086], ["Ga", 0.3333, 0.1667, 0.2086], ["Ga", 0.5, 0.5, 0.2086], ["Ga", 0.6667, 0.8333, 0.2086], ["Ga", 0.5, 0.0, 0.2086], ["Ga", 0.6667, 0.3333, 0.2086], ["Ga", 0.8333, 0.6667, 0.2086], ["Ga", 0.8333, 0.1667, 0.2086], ["N", 0.1667, 0.6667, 0.2215], ["N", 0.3333, 1.0, 0.2215], ["N", 0.1667, 0.1667, 0.2215], ["N", 0.3333, 0.5, 0.2215], ["N", 0.5, 0.8333, 0.2215], ["N", 0.5, 0.3333, 0.2215], ["N", 0.6667, 0.6667, 0.2215], ["N", 0.8333, 1.0, 0.2215], ["N", 0.6667, 0.1667, 0.2215], ["N", 0.8333, 0.5, 0.2215], ["N", 0.0, 0.8333, 0.2215], ["N", 1.0, 0.3333, 0.2215], ["H", 0.3333, 1.0, 0.242], ["H", 0.1667, 0.1667, 0.242], ["H", 0.3333, 0.5, 0.242], ["H", 0.5, 0.8333, 0.242], ["H", 0.6667, 0.6667, 0.242], ["H", 0.6667, 0.1667, 0.242], ["H", 0.8333, 0.5, 0.242], ["H", 0.0, 0.8333, 0.242], ["H", 1.0, 0.3333, 0.242], ["O", 0.1586, 0.8248, 0.9624], ["O", 0.6448, 0.7802, 0.78], ["O", 0.7484, 0.897, 0.7258], ["O", 0.8296, 0.3348, 0.6589], ["O", 0.306, 0.3673, 0.9078], ["O", 0.0687, 0.1188, 0.855], ["In", 0.9962, 0.8334, 0.6259], ["O", 0.675, 0.3319, 0.9633], ["O", 0.0134, 0.0002, 0.9626], ["O", 0.8287, 0.6743, 0.6027], ["In", 0.3944, 0.123, 0.7807], ["O", 0.372, 0.5023, 0.7617], ["O", 0.4687, 0.8581, 0.7571], ["O", 0.6746, 0.3428, 0.5993], ["In", 0.1684, 0.6735, 0.9389], ["In", 0.357, 0.5064, 0.9426], ["In", 0.1934, 0.7178, 0.6794], ["O", 0.2375, 0.9031, 0.6973], ["In", 0.0025, 0.8288, 0.9385], ["O", 0.3313, 0.6599, 0.6009], ["O", 0.8439, 0.1643, 0.9626], ["O", 0.3232, 0.1552, 0.966], ["In", 0.0739, 0.8692, 0.7217], ["O", 0.1631, 0.8387, 0.601], ["O", 0.8337, 0.8329, 0.916], ["In", 0.3757, 0.5782, 0.6805], ["O", 0.9936, 0.4969, 0.9604], ["In", 0.2395, 0.3506, 0.7878], ["O", 0.4814, 0.5383, 0.8659], ["O", 0.278, 0.9518, 0.8076], ["O", 0.0247, 0.0277, 0.7074], ["O", 0.5046, 0.4866, 0.9623], ["In", 0.0682, 0.4959, 0.7353], ["O", 0.4969, 0.669, 0.6464], ["O", 0.4988, 0.199, 0.6553], ["O", 0.4938, 0.8757, 0.8261], ["O", 0.0851, 0.3388, 0.8125], ["Y", 0.7212, 0.2753, 0.7372], ["O", 0.8496, 0.3582, 0.9058], ["O", 0.3328, 0.6664, 0.9634], ["O", 0.6547, 0.8431, 0.9624], ["In", 0.1967, 0.0586, 0.8326], ["In", 0.9796, 0.4503, 0.8071], ["O", 0.6705, 0.8425, 0.6027], ["O", 0.7879, 0.1368, 0.8386], ["In", 0.497, 0.1678, 0.9485], ["O", 0.0164, 0.1894, 0.6613], ["O", 0.3815, 0.739, 0.7036], ["In", 0.8464, 0.5467, 0.677], ["Y", 0.6119, 0.9674, 0.7876], ["In", 0.8272, 0.8655, 0.6904], ["O", 0.1785, 0.5167, 0.9164], ["O", 0.58, 0.0933, 0.7125], ["O", 0.7472, 0.8644, 0.8682], ["O", 0.6622, 0.5064, 0.6528], ["In", 0.3005, 0.3612, 0.7288], ["In", 0.8368, 0.9896, 0.9446], ["O", 0.9974, 0.9664, 0.8105], ["O", 0.5857, 0.082, 0.8799], ["O", 0.3584, 0.1859, 0.6012], ["O", 0.6749, 0.0103, 0.6512], ["Y", 0.2032, 0.174, 0.9339], ["In", 0.5246, 0.3451, 0.6233], ["In", 0.4555, 0.348, 0.883], ["In", 0.7734, 0.2693, 0.8692], ["In", 0.8399, 0.3445, 0.6174], ["In", 0.6682, 0.673, 0.6261], ["O", 0.3118, 0.2239, 0.8023], ["O", 0.2744, 0.9867, 0.7509], ["In", 0.1629, 0.6649, 0.6206], ["O", 0.1392, 0.3134, 0.5998], ["O", 0.5015, 0.5006, 0.6018], ["O", 0.17, 0.3309, 0.9607], ["O", 0.9848, 0.9848, 0.601], ["O", 0.3647, 0.1646, 0.8597], ["In", 0.9582, 0.9886, 0.8859], ["O", 0.1887, 0.4373, 0.7081], ["O", 0.844, 0.6651, 0.9615], ["O", 0.3506, 0.3622, 0.6574], ["O", 0.2193, 0.6174, 0.8593], ["O", 0.4826, 0.9879, 0.6015], ["In", 0.0176, 0.3593, 0.6788], ["In", 0.6305, 0.9518, 0.8576], ["In", 0.4896, 0.838, 0.9404], ["O", 0.1672, 0.8397, 0.8596], ["O", 0.0192, 0.6755, 0.6495], ["O", 0.3392, 0.8429, 0.9161], ["In", 0.931, 0.1074, 0.7365], ["O", 0.1282, 0.2353, 0.754], ["In", 0.6409, 0.1473, 0.673], ["O", 0.8917, 0.725, 0.7001], ["O", 0.1586, 0.7073, 0.7415], ["O", 0.0056, 0.5054, 0.5988], ["O", 0.0003, 0.6618, 0.9125], ["In", 0.1468, 0.8033, 0.7761], ["O", 0.659, 0.4943, 0.8993], ["O", 0.5926, 0.1616, 0.7739], ["O", 0.9168, 0.4138, 0.767], ["O", 0.333, 0.2268, 0.7057], ["O", 0.4168, 0.1894, 0.9137], ["O", 0.1268, 0.6582, 0.8049], ["Y", 0.5298, 0.712, 0.7414], ["Y", 0.9882, 0.3274, 0.9341], ["In", 0.9537, 0.1253, 0.8206], ["O", 0.015, 0.5375, 0.6967], ["In", 0.3172, 0.5463, 0.8845], ["O", 0.1526, 0.0, 0.6489], ["In", 0.2811, 0.7871, 0.8318], ["O", 0.6922, 0.39, 0.7043], ["O", 0.3253, 0.8246, 0.6461], ["In", 0.0438, 0.6221, 0.874], ["Y", 0.2985, 0.4607, 0.6226], ["O", 0.4869, 0.6834, 0.9135], ["O", 0.8996, 0.263, 0.719], ["Y", 0.3296, 0.9961, 0.8893], ["O", 0.9747, 0.1351, 0.9153], ["In", 0.653, 0.6793, 0.8925], ["In", 0.3886, 0.9162, 0.7247], ["Y", 0.8768, 0.0543, 0.6276], ["In", 0.1793, 0.1544, 0.6745], ["O", 0.5089, 0.0034, 0.9639], ["In", 0.5116, 0.8498, 0.6265], ["O", 0.4927, 0.5351, 0.7087], ["O", 0.1281, 0.9828, 0.908], ["Y", 0.3356, 0.0187, 0.6282], ["O", 0.9028, 0.4554, 0.8471], ["O", 0.8466, 0.0649, 0.7788], ["O", 0.9753, 0.8094, 0.7598], ["O", 0.1891, 0.5289, 0.6545], ["In", 0.5153, 0.3745, 0.6849], ["O", 0.8263, 0.1717, 0.5996], ["In", 0.8539, 0.8678, 0.7798], ["Y", 0.789, 0.493, 0.9331], ["O", 0.8293, 0.8458, 0.6496]]}, "definitions": "The barrier for holes is the channel's valence edge less the insulator's, and that for electrons is the insulator's conduction edge less the channel's. By our own rule, the glass's valence edge passes over one filled level for every 20 anions, which in oxides usually puts it 0.2 to 0.7 eV under the highest, and with nitrogen can put it further. Its conduction edge passes over up to as many empty levels that are spread over fewer than ten atoms.", "run_times": ["r²SCAN and HSE06 on the channel's crystal (4 atoms): 11 s on 16 vCPUs (Intel Xeon).", "melt, quench and vibrations of the glass with PET-MAD, 6 runs (115 atoms): 1,136 to 2,572 s each on 4 vCPUs (AMD EPYC, Intel Xeon).", "r²SCAN relaxation of the glass in the DFT code, 6 runs (115 atoms): 101 to 477 s each on 16 vCPUs (AMD EPYC, Intel Xeon).", "levels of the glass in the DFT code, once with HSE06 and twice with dielectric-dependent PBE0, 6 runs (115 atoms): 324 to 679 s each on 16 vCPUs (AMD EPYC, Intel Xeon).", "melt and quench of the insulator on the channel with PET-MAD, 10 runs (302 atoms): 774 to 1,730 s each on 16 vCPUs (AMD EPYC, Intel Xeon).", "r²SCAN relaxation of the stack in the DFT code, 10 runs (392 atoms): 399 to 1,588 s each on 16 vCPUs (AMD EPYC, Intel Xeon)."]}